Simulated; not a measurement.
{"formula": "ScZr2Al6", "space_group": "P6/mmm", "property": "Bader charges", "method": {"name": "r²SCAN, with Bader's analysis of the density", "program": "our DFT code", "known_error": "In our tests on over 100 crystals, our DFT code's and VASP's mean charges of an element differed by 0.01 e in the median, and by about 0.3 e at most, in perchlorates, where our DFT code's match a calculation with all the electrons."}, "notes": ["A Bader charge is not an oxidation state: in a salt it's usually smaller, and in an alloy it also counts how the atoms share the space.", "Our own script averages the atoms' charges, and gives any maximum of the density on a bond between two like atoms of a non-metal or metalloid to those atoms.", "Electrons between the atoms, as in an electride, count as an atom's unless the density has a maximum there."], "values": {"mean_charges_e": {"Sc": 1.35, "Zr": 1.07, "Al": -0.58}, "mean_basin_volumes_Å3": {"Sc": 12.1, "Zr": 16.5, "Al": 19.5}}, "structure": {"cell": {"a": 7.666, "c": 3.186}, "sites": [["Sc", "1a", 0, 0, 0], ["Zr", "2c", "1/3", "2/3", 0], ["Al", "6k", 0.3328, 0, 0.5]], "relaxed_in": "r²SCAN", "starting_structure": "a calculated one from the Alexandria database"}, "ground_state": {"method": "r²SCAN", "program": "our DFT code", "energy_above_hull_meV_per_atom": 80, "magnetic_order": "none"}, "run_times": {"this_property": ["Our DFT code, r²SCAN single point with Bader charges (9 atoms, 735 k-points): 20 s on 4 vCPUs (AMD EPYC)."]}}